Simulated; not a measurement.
{"formula": "RbCrV2O7", "space_group": "P2/c", "property": "band gap and magnetic moments under pressure", "method": {"name": "r²SCAN+U (U = 1 eV on Cr and 1 eV on V), from cells of slightly less and more volume with the shape and atoms relaxed, at 0 K", "program": "dft", "known_error": "In our tests of r²SCAN on nine mostly stiff crystals without moments, the gap's dE/d ln V was on average 1.0 eV from the measured one and its dE/dP 7 meV per GPa, though a soft crystal's error per GPa can be many times that, and those tests say nothing of a magnet's slopes."}, "notes": ["The remaining notes are on the crystal's structure and ground state.", "In our tests on oxides, the gap in r²SCAN with a U missed measured ones by 0.5 eV on average, and was about as often too wide as too narrow.", "r²SCAN+U can choose the wrong magnetic order, or give one to a crystal that really has none."], "caution": "Some of these results are doubtful; see the notes after them.", "structure": {"cell": {"a": 8.411, "b": 4.868, "c": 6.865, "beta": 101.07}, "sites": [["Rb", "2e", 0, 0.3911, 0.25], ["Cr", "2b", 0.5, 0.5, 0], ["V", "4g", 0.3305, 0.0036, 0.1239], ["O", "2f", 0.5, 0.7144, 0.25], ["O", "4g", 0.1543, 0.1231, 0.6219], ["O", "4g", 0.2966, 0.3219, 0.0214], ["O", "4g", 0.3886, 0.1593, 0.3882]], "relaxed_in": "r²SCAN+U (U = 1 eV on Cr and 1 eV on V)", "starting_structure": "a calculated one from the Materials Project"}, "values": {"gap_slope_with_pressure_meV_per_GPa": null, "gap_slope_with_log_volume_eV": null, "least_direct_gap_slope_with_log_volume_eV": 0.94, "log_moment_slope_with_log_volume": 0.08, "hydrostatic_bulk_modulus_GPa": 57.9}, "ground_state": {"method": "r²SCAN+U", "program": "dft", "energy_above_hull_meV_per_atom": 4, "band_gap_eV": 1.87, "magnetic_order": "ferromagnetic", "kind_of_order_is_decided_in_this_method": false}, "notes_on_the_results": {"notes": ["With 2% less and more volume (steps of 0.02 in ln V), and the shape and atoms relaxed, in the same magnetic order, the pressure changes by +1.24 and −1.08 GPa, which is a bulk modulus of 57.9 GPa. Each 1% of volume changes a by 0.79%, b by 0.08% and c by 0.11%, and the angles too.", "The r²SCAN+U gap changes by −12 meV when squeezed and by +3 meV when stretched. Those make no single slope, as the top of the valence bands moves to another k-point when squeezed. The squeezed side alone gives a dE/d ln V of 0.60 eV and the stretched side 0.14, and neither counts as a result.", "The least direct gap changes by −20 meV when squeezed and by +18 meV when stretched, so its dE/d ln V is 0.94 eV and its dE/dP is −16.2 meV per GPa.", "The integral of the spin density's size, which is 0.30 μB per atom, changes by −0.16% when squeezed and by +0.16% when stretched, so d ln m/d ln V is 0.08. The net moment doesn't change.", "A slope of under 1 eV in the volume is within the method's error, so even its sign is unsure.", "The remaining notes are on the crystal's structure and ground state.", "The magnetic order is undecided, since the lowest states are too close to rank with confidence."]}, "run_times": {"this_property": ["r²SCAN+U relaxation in a fixed cell, 7 runs (22 atoms, 150 k-points, spin-polarised): from 29 s (2 steps) to 85 s (6 steps) on 16 vCPUs (AMD EPYC), summing to 6.6 min.", "r²SCAN+U single point with band energies, 3 runs (22 atoms, 150 k-points, spin-polarised): from 29 s (bands at 51 k-points) to 34 s (bands at 61 k-points) on 16 vCPUs (AMD EPYC), summing to 94 s.", "Together these used 2.2 vCPU-hours."]}}